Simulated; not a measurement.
{"formula": "InGa2SnS6", "space_group": "C2/c", "property": "band gap", "method": {"name": "HSE06, without phonons or spin–orbit coupling, but for the values that name the coupling", "program": "dft", "known_error": "In our tests HSE06 closed several narrow gaps, of up to 0.3 eV, and an optical one of 0.75 eV. A zero can also be false where the real crystal has a lower symmetry."}, "notes": ["The calculation keeps the crystal's symmetry, so it could miss a gap that needs orbitals or charges to order, or atoms to pair."], "values": {"band_gap_eV": 0.0, "band_gap_with_spin_orbit_eV": 0.0}, "structure": {"cell": {"a": 12.229, "b": 11.54, "c": 6.473, "beta": 101.7}, "sites": [["In", "4e", 0, 0.2222, 0.25], ["Ga", "8f", 0.187, 0.0884, 0.7975], ["Sn", "4e", 0, 0.6, 0.25], ["S", "8f", 0.1199, 0.406, 0.1413], ["S", "8f", 0.13, 0.2512, 0.6126], ["S", "8f", 0.1344, 0.0774, 0.1156]], "relaxed_in": "r²SCAN", "starting_structure": "a calculated one from the Alexandria database"}, "ground_state": {"method": "r²SCAN", "program": "dft", "energy_above_hull_meV_per_atom": 86, "band_gap_eV": 0.0, "band_gap_with_spin_orbit_eV": 0.0, "magnetic_order": "none"}, "notes_on_the_results": {"notes": ["The valence and conduction bands overlap, by at least 0.19 eV.", "When HSE06 is made self-consistent with spin–orbit coupling, any gap is still under 0.05 eV."]}, "run_times": {"this_property": ["HSE06 single point with band energies (20 atoms, 45 k-points, bands at 9 k-points): 32 s on 32 vCPUs (AMD EPYC).", "HSE06+SOC single point with band energies (20 atoms, 45 k-points, bands at 3 k-points): 5.5 min on 16 vCPUs (AMD EPYC).", "Together these used 1.7 vCPU-hours."]}}